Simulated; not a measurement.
{"formula": "BaAu2GeSe3S", "space_group": "P1", "property": "effective masses", "method": {"name": "r²SCAN+rVV10 without spin–orbit coupling or phonons, as the bare bands' conductivity masses, averaged over each edge's carriers at 300 K", "program": "The DFT code and BoltzTraP2 26.3.1", "known_error": "In our tests against HSE06 with spin–orbit coupling, r²SCAN's mean masses were 8% off for the electrons of 12 semiconductors and 13% off for the holes of nine, which were mostly too light."}, "notes": ["A carrier's mass is the harmonic mean over directions.", "The distance to the next band is the least at one k-point, among the states within 0.1 eV of the edge.", "Spin–orbit coupling on its heavy atoms can change the masses markedly.", "Coordinates of k are in the reciprocal axes of the conventional cell."], "caution": "The crystal's structure or ground state is in some doubt; see the notes after the results.", "structure": {"cell": {"a": 6.605, "b": 6.539, "c": 6.601, "alpha": 77.55, "beta": 59.74, "gamma": 60.65}, "sites": [["Ba", "1a", 0, 0, 0], ["Au", "1a", 0.4775, 0.3375, 0.6877], ["Au", "1a", 0.5014, 0.6854, 0.3264], ["Ge", "1a", -0.0007, 0.5015, 0.5115], ["Se", "1a", 0.3769, 0.4917, 0.1614], ["Se", "1a", 0.6251, 0.849, 0.5204], ["Se", "1a", 0.9589, 0.1625, 0.5011], ["S", "1a", 0.0226, 0.508, 0.8376]], "relaxed_in": "r²SCAN+rVV10", "starting_structure": "a calculated one from the Open Quantum Materials Database"}, "values": {"electron_mass_mₑ": 0.47, "electron_masses_by_direction_mₑ": {"at 10° from [01−1]": 0.4, "at 13° from a": 0.46, "at 8° from [1−1−1]": 0.58}, "electron_density_of_states_mass_mₑ": 0.52, "effective_density_of_conduction_states_at_300_K_per_cm3": 9.4e+18, "conduction_bottom_at": "zone-boundary point k = (0, 0.5, −0.5)", "distance_to_the_next_conduction_band_eV": 1.49, "hole_mass_mₑ": 0.48, "hole_masses_by_direction_mₑ": {"at 3° from [1−1−1]": 0.29, "at 7° from [01−1]": 0.48, "at 8° from a": 1.7}, "hole_density_of_states_mass_mₑ": 0.63, "effective_density_of_valence_states_at_300_K_per_cm3": 1.2e+19, "valence_top_at": "zone-boundary point k = (0, 0.5, −0.5)", "distance_to_the_next_valence_band_eV": 1.14}, "ground_state": {"method": "r²SCAN+rVV10", "program": "dft", "energy_above_hull_meV_per_atom": 25, "magnetic_order": "none"}, "notes_on_the_results": {"notes": ["The remaining notes are on the crystal's structure and ground state.", "At its size, the gap in r²SCAN+rVV10 is typically 20 to 40% too narrow, by our tests, and can be under half the real one."]}, "run_times": {"this_property": ["r²SCAN+rVV10 single point with band energies, 5 runs (8 atoms, 5×5×5 k-mesh): from 21 s (bands at 172 k-points) to 30 s (bands at 274 k-points) on 16 vCPUs (AMD EPYC), summing to 2.0 min.", "BoltzTraP2, band interpolation and Boltzmann transport (8 atoms, 2 bands, 678 irreducible k-points): 10 s on 4 vCPUs (Intel Xeon).", "Together these used 32 vCPU-minutes."]}}